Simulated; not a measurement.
{"formula": "Tl2YNpO8", "space_group": "Cmmm", "property": "refractive index and optical absorption", "method": {"name": "r²SCAN by independent particles, moved to HSE06's gap, without excitons, local fields, phonons or spin–orbit coupling", "program": "dft", "known_error": "In our tests on 54 crystals with direct gaps over 1.2 eV, it missed the refractive index measured below the gap by 3% on average, while Abbe numbers were about a quarter too high, and absorption near the edge was often only half the measured."}, "notes": ["The onsets share the error of HSE06's gap. In our three tests on gaps that end in an empty f level, HSE06 without spin–orbit coupling lay 0 to 1.1 eV above the measured optical gap.", "Coordinates of k are in the reciprocal axes of the conventional cell.", "The remaining notes are on the crystal's structure and ground state.", "Where empty 5f levels set the gap, that in r²SCAN can be far narrower than a hybrid functional's, and we haven't tested it against measurement.", "With spin–orbit coupling a gap in r²SCAN is usually too narrow, so it needn't be nearer the real one than the gap without."], "caution": "Some of these results are doubtful; see the notes after them.", "structure": {"cell": {"a": 7.13, "b": 7.404, "c": 6.796}, "sites": [["Tl", "4k", 0, 0, 0.2468], ["Y", "2b", 0.5, 0, 0], ["Np", "2c", 0.5, 0, 0.5], ["O", "4g", 0.1948, 0, 0], ["O", "4h", 0.2024, 0, 0.5], ["O", "8n", 0, 0.3263, 0.2809]], "relaxed_in": "r²SCAN", "starting_structure": "a calculated one from the Alexandria database"}, "values": {"refractive_index_at_long_wavelengths": 2.23, "electronic_permittivity": 4.97, "refractive_index_at_589_nm": 2.36, "refractive_index_at_589_nm_by_polarisation": {"along a": 2.45, "along b": 2.17, "along c": 2.44}, "birefringence_at_long_wavelengths": 0.235, "birefringence_at_589_nm": 0.277, "abbe_number": null, "onset_of_direct_absorption_at_1_per_μm_eV": 2.82, "onset_above_band_gap_eV": 0.71, "onset_of_direct_absorption_at_10_per_μm_eV": 3.51, "direct_absorption_at_589_nm_per_μm": 0, "efficiency_of_an_ideal_solar_cell_0.5_μm_thick_by_direct_absorption_percent": 9.3}, "ground_state": {"method": "r²SCAN", "program": "dft", "energy_above_hull_meV_per_atom": 76, "magnetic_order": "none"}, "notes_on_the_results": {"notes": ["Every transition is moved up by 1.46 eV, which makes the least direct gap 2.19 eV, as in HSE06. The band gap in HSE06 is 2.11 eV, and without phonons nothing is absorbed between the two.", "The transition across r²SCAN's least direct gap, at a point near k = (0.5, 0, 0), is forbidden or nearly so: its Kane energy 2|p|²/m is under 0.01 eV. No transition at that point up to 3.0 eV higher has a mean Kane energy of 1 eV.", "Direct absorption that is under 1 per μm, but can still matter in a thick piece, begins at the least direct gap of 2.19 eV.", "Some polarisation reaches 1 per μm at 2.27 eV, and each has done so by 2.85 eV. But they don't all reach it at once until 3.28 eV. By axis, it is first reached at 2.85 eV along a, 2.81 eV along b and 2.27 eV along c.", "Up to 9 eV, the mean ε₂, smoothed by 0.1 eV, has peaks of 4.0 at 4.1 eV, 4.6 at 5.0 eV, 6.0 at 6.2 eV and 5.5 at 7.2 eV.", "The mean index rises by 0.1084 from 656 to 486 nm, for an Abbe number of 12.5, which doesn't count, since the crystal absorbs at or near those wavelengths.", "Sunlight (AM1.5G) offers 12.2 mA/cm² above the band gap of 2.11 eV, of which a film 500 nm thick on a mirror, with no reflection at its front, absorbs 5.6 by direct transitions. With only the radiative loss of a perfect absorber with that gap, a film's efficiency would be 9.3%. That is as uncertain as the absorption near the edge.", "The shift exceeds the gap that it corrects, so the strength of the absorption near the edge is uncertain. With an empty 5f shell, the real absorption can begin far under HSE06's gap. UO₃'s begins about 1 eV under it (Wei et al., Chem. Sci. 16, 6744, 2025), and uranyl salts absorb from 2.5 eV (Skrodzki et al., Sci. Rep. 8, 11629, 2018), though our HSE06 gives UO₂F₂ a gap of 5.0 eV. If p, d or f levels of Tl and Np form a band edge, spin–orbit coupling mixes them, which can brighten a weak or forbidden transition, though not one that parity forbids, and can shrink the spread between polarisations. r²SCAN misplaces the f levels of Np, so the transitions from or to them are unreliable.", "Spin–orbit coupling, which is left out, narrows the least direct gap by 0.20 eV, and may move the onsets by as much. The absorption at 589 nm could then be much stronger."]}, "run_times": {"this_property": ["HSE06 single point with band energies (12 atoms, 108 k-points, bands at 10 k-points): 3.3 min on 16 vCPUs (Intel Xeon).", "r²SCAN single point with independent-particle optics, 2 runs (12 atoms, 192 k-points): 42 s (1 k-point for the optics, 34 empty bands) and 13 min (56 empty bands, k·p interpolation between the k-points) on 4 vCPUs (Intel Xeon).", "Together these used 1.8 vCPU-hours."]}}